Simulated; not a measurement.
{"formula": "Tl3HoSb2Se6", "space_group": "C2/m", "property": "band gap", "method": {"name": "HSE06, without phonons or spin–orbit coupling, but for the values that name the coupling", "program": "our DFT code", "known_error": "In our tests on 56 compounds of Tl, Pb or Bi, HSE06 without spin–orbit coupling missed the measured gap by 0.5 eV on average, and was usually too wide."}, "notes": ["Real 4f levels can lie within the gap, and absorb light below it.", "In our tests on 16 gaps under 4 eV, HSE06 with the coupling was 0.2 eV narrower than measured on average, and it can be 1 eV narrower in an ionic crystal.", "Coordinates of k are in the reciprocal axes of the conventional cell.", "The remaining notes are on the crystal's structure and ground state.", "Ho is calculated as trivalent, with its 4f electrons held in the core, so their moment and levels are left out. Its PAW file is pslibrary's, regenerated with an added f projector that was set by agreement with VASP.", "The ground state's values with spin–orbit coupling are our DFT code's without it, plus the changes that VASP finds in r²SCAN, since our DFT code can't add it with our PAW files that hold 4f electrons in the core."], "caution": "The crystal's structure or ground state is in some doubt; see the notes after the results.", "structure": {"cell": {"a": 7.19, "b": 12.454, "c": 7.944, "beta": 107.54}, "sites": [["Tl", "2a", 0, 0, 0], ["Tl", "4g", 0, 0.3343, 0], ["Ho", "2d", 0, 0.5, 0.5], ["Sb", "4h", 0, 0.1666, 0.5], ["Se", "4i", 0.2384, 0, 0.7075], ["Se", "8j", 0.2351, 0.3348, 0.7093]], "relaxed_in": "r²SCAN+rVV10", "starting_structure": "a calculated one from the Alexandria database"}, "values": {"band_gap_eV": 1.07, "gap_type": "indirect", "valence_top_at": "zone-boundary point k = (0, 0, 0.5)", "conduction_bottom_at": "zone-boundary point k = (0, 1, 0)", "least_direct_gap_eV": 1.28, "least_direct_gap_at": "zone-boundary point k = (0, 1, 0)", "band_gap_with_spin_orbit_eV": 0.91, "least_direct_gap_with_spin_orbit_eV": 1.13}, "ground_state": {"method": "r²SCAN+rVV10", "program": "our DFT code", "energy_above_hull_meV_per_atom": 5, "band_gap_eV": 0.83, "band_gap_with_spin_orbit_eV": 0.67, "magnetic_order_without_4f_moments": "none"}, "notes_on_the_results": {"notes": ["The gap with spin–orbit coupling is HSE06's, less the 0.16 eV that the coupling takes from the gap in VASP's r²SCAN on this structure. That is only an estimate, and may be too wide, since VASP's band edges weren't searched for. The least direct gap with it is estimated in the same way. The coupling can't be added in our DFT code, since our PAW files with 4f electrons in the core are only scalar-relativistic.", "The remaining notes are on the crystal's structure and ground state.", "The ground state's band edges weren't searched for again with spin–orbit coupling, so its gap with that may be too wide."]}, "run_times": {"this_property": ["Our DFT code, HSE06 single point with band energies (12 atoms, 48 k-points, bands at 5 k-points): 5.2 min on 16 vCPUs (Intel Xeon)."]}}